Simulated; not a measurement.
{"material": "amorphous La₀.₈Si₀.₂O₁.₆ on monolayer WS₂", "family": "amorphous insulators on monolayer channels", "design": {"channel": "WS2", "host": "La", "guest": "Si", "share": 0.2, "nitrogen": 0}, "what": "one periodic stack of amorphous La₀.₈Si₀.₂O₁.₆ and monolayer WS₂, with two interfaces", "formula": "La32W12H8O68S24Si8", "method": "A stack is periodic, with one perfect trigonal prismatic sheet of 12 formula units between the two faces of a film of the insulator. The film was melted and quenched alone by the learned potential PET-MAD, with every mass set to 25 u, and four hydrogens on each face, which extra anions balance (two H₂O in an oxide). Restraints kept it within 21 Å, the anions apart, and each hydrogen on an anion near its face. That potential, with D3's dispersion, laid the sheet on the film and set the stack's height. Then r²SCAN+rVV10 relaxed its atoms for up to about eight steps at Γ, and r²SCAN at one other k-point lined up the sheet and the film's middle by the potentials at their atoms. The insulator's edges are medians over 6 cells of the glass alone, which PET-MAD quenched and r²SCAN relaxed. They are from PBE0 with 1/ε∞ of exact exchange, in one snapshot of PET-MAD's zero-point and 300 K vibrations. The sheet is cut from the 2H crystal, as r²SCAN+rVV10 relaxes that. Its edges are the free sheet's in HSE06, each moved as spin–orbit coupling moves r²SCAN's. The code is our DFT code, but for the crystal, the spin–orbit shifts and the glass's ε∞, which are VASP's.", "check_against_measurements": {"summary": "This method failed its check, against 20 barriers for holes by photoemission on MoS₂ and WS₂ of one or more layers. A change of insulator was 1.31 eV off (root mean square), where 0.5 was allowed and predicting no change gives 1.28. The values were 1.0 eV off, and the worst, one each of TiO₂ and ZnO, 2.5 eV. Three changes of channel on silica were 0.95 eV off, against 0.57. Six conduction edges by internal photoemission were from 0.4 eV too low to 1.4 eV too high. These figures are from before hydrogen was tethered to the anions in the melt. The channel's gap, which the barrier for electrons subtracts, is unchecked, as are the density, the permittivity and the bonds.", "properties": {}}, "caveats": ["The barriers rest on the dipoles of the film's faces, which the potential and the assumed amount of hydrogen set, and the standard errors leave that out. The potential feels no long-range field, and nothing keeps a film unpolarised. So a stack's barriers are for the film's middle, between faces whose own can differ by 2 eV. An insulator that is grown on a sheet may meet it quite differently, and its screening of the sheet's gap isn't included.", "A stack has a gap if r²SCAN gives it over 0.3 eV at its one k-point. The others are averaged in, and the mean is unsound if they are the majority.", "By our own rule, a cell is partly crystallised if its cations' strongest Bragg peak is over half a perfect crystal's. Glassy ones have 0.15 to 0.4 of it, and some lie between.", "The hybrid's gaps of these glasses can miss those of real films by about 2 eV either way. Silica's is 9.9 eV against a measured 8.9 (Afanas'ev and Stesmans, 2000).", "The quick quench leaves defects in some films, such as molecules of water, or silicon with under four anions."], "this_stack": {"electron_barrier_ev": 3.255, "hole_barrier_ev": 0.491, "r2scan_gap_at_one_k_point_ev": 1.501}, "mean_of_all_stacks": {"electron_barrier_ev": 3.402, "hole_barrier_ev": 0.341, "percent_with_a_gap": 100.0}, "partly_crystallised": false, "strongest_bragg_peak_of_the_cations": 0.272, "closest_pair_across_without_hydrogen": {"atoms": "S–O", "angstrom": 2.66}, "hydrogens_on_no_anion": 0, "oxygens_with_two_or_more_hydrogens": 0, "silicons_with_under_four_anions": 0, "quench_ps": 15.6, "structure_from_learned_potential": {"lattice_angstrom": [[10.97, 0.0, 0.0], [-5.485, 9.5, 0.0], [0.0, 0.0, 24.696]], "sites_fractional": [["W", 0.1794, 0.6747, 0.0646], ["S", 0.8477, 0.3452, 0.9999], ["S", 0.845, 0.342, 0.1269], ["W", 0.3477, 0.0098, 0.0654], ["S", 0.0133, 0.6769, 0.002], ["S", 0.0122, 0.6739, 0.1283], ["W", 0.1773, 0.1744, 0.0655], ["S", 0.849, 0.842, 0.0005], ["S", 0.8434, 0.8432, 0.1278], ["W", 0.3451, 0.5096, 0.0637], ["S", 0.0148, 0.1763, 0.0008], ["S", 0.0097, 0.1747, 0.1275], ["W", 0.5127, 0.8417, 0.0618], ["S", 0.1789, 0.5096, 0.0007], ["S", 0.179, 0.5084, 0.1276], ["W", 0.5133, 0.342, 0.0646], ["S", 0.1789, 0.0064, 0.0041], ["S", 0.1795, 0.0094, 0.1289], ["W", 0.6796, 0.6758, 0.0635], ["S", 0.3435, 0.3396, 0.0028], ["S", 0.3464, 0.3438, 0.1272], ["W", 0.8476, 0.0094, 0.0626], ["S", 0.5124, 0.6737, 0.9992], ["S", 0.5127, 0.6768, 0.1257], ["W", 0.6788, 0.1793, 0.0621], ["S", 0.3438, 0.8424, 0.0009], ["S", 0.3501, 0.8417, 0.1267], ["W", 0.8454, 0.5088, 0.0642], ["S", 0.5091, 0.1754, 0.0003], ["S", 0.5147, 0.1769, 0.1277], ["W", 0.0114, 0.8413, 0.066], ["S", 0.6786, 0.5083, 0.0007], ["S", 0.6793, 0.5104, 0.1277], ["W", 0.0127, 0.3425, 0.0639], ["S", 0.6802, 0.0101, 0.9986], ["S", 0.6804, 0.0135, 0.1224], ["O", 0.8825, 0.6365, 0.4571], ["La", 0.9343, 0.7436, 0.3747], ["O", 0.4029, 0.2786, 0.411], ["O", 0.3948, 0.5779, 0.4067], ["O", 0.6609, 0.5136, 0.6593], ["La", 0.5834, 0.5532, 0.5808], ["La", 0.6233, 0.9467, 0.8224], ["O", 0.1901, 0.552, 0.2753], ["O", 0.9194, 0.9922, 0.2865], ["Si", 0.0748, 0.8523, 0.6087], ["La", 0.3614, 0.0459, 0.4012], ["O", 0.4253, 0.398, 0.5147], ["O", 0.9427, 0.6861, 0.8054], ["O", 0.5647, 0.0147, 0.4299], ["Si", 0.5605, 0.2107, 0.2928], ["O", 0.3913, 0.0645, 0.5084], ["O", 0.722, 0.4536, 0.5476], ["O", 0.4551, 0.3756, 0.8851], ["O", 0.6523, 0.6638, 0.4909], ["La", 0.2705, 0.1697, 0.5441], ["O", 0.9645, 0.3148, 0.2595], ["O", 0.4443, 0.7208, 0.8256], ["La", 0.6086, 0.8124, 0.4193], ["O", 0.6831, 0.814, 0.5989], ["O", 0.1871, 0.183, 0.7037], ["O", 0.1856, 0.5734, 0.5767], ["O", 0.7665, 0.126, 0.7601], ["O", 0.6177, 0.8572, 0.3284], ["La", 0.2919, 0.2215, 0.8199], ["O", 0.0498, 0.1341, 0.8074], ["La", 0.9482, 0.4761, 0.4891], ["O", 0.9246, 0.086, 0.6722], ["Si", 0.0, 0.594, 0.7736], ["O", 0.1755, 0.3327, 0.5811], ["La", 0.9385, 0.1548, 0.5706], ["O", 0.3614, 0.5332, 0.645], ["O", 0.9754, 0.4457, 0.7984], ["La", 0.7179, 0.7461, 0.276], ["O", 0.0474, 0.0958, 0.5006], ["O", 0.9262, 0.7207, 0.6244], ["O", 0.8865, 0.5309, 0.7222], ["O", 0.8607, 0.8952, 0.4193], ["La", 0.881, 0.4726, 0.6333], ["O", 0.0991, 0.8625, 0.5434], ["O", 0.7268, 0.2917, 0.4522], ["O", 0.1914, 0.6712, 0.469], ["O", 0.8698, 0.31, 0.5615], ["O", 0.0746, 0.003, 0.6213], ["La", 0.7839, 0.6895, 0.7189], ["La", 0.1887, 0.5903, 0.379], ["La", 0.3556, 0.6532, 0.7404], ["O", 0.4702, 0.5854, 0.2636], ["La", 0.5551, 0.593, 0.8388], ["O", 0.0795, 0.3734, 0.4528], ["La", 0.2835, 0.9496, 0.7251], ["Si", 0.6876, 0.1664, 0.4088], ["O", 0.1604, 0.6951, 0.7512], ["O", 0.9713, 0.5539, 0.351], ["Si", 0.2023, 0.4678, 0.6198], ["O", 0.2269, 0.9671, 0.8166], ["O", 0.4768, 0.7571, 0.5217], ["O", 0.4379, 0.1907, 0.7482], ["O", 0.7423, 0.8256, 0.8473], ["Si", 0.1261, 0.3822, 0.2779], ["La", 0.4308, 0.3637, 0.6955], ["O", 0.4051, 0.1941, 0.2998], ["O", 0.6177, 0.4897, 0.7719], ["O", 0.6646, 0.6009, 0.361], ["O", 0.2091, 0.312, 0.2439], ["O", 0.687, 0.3559, 0.2689], ["O", 0.1611, 0.0795, 0.897], ["Si", 0.6161, 0.8734, 0.5544], ["O", 0.2164, 0.8635, 0.6332], ["O", 0.0839, 0.4239, 0.6669], ["O", 0.745, 0.9703, 0.5136], ["O", 0.8171, 0.1525, 0.3837], ["La", 0.2959, 0.5071, 0.495], ["La", 0.023, 0.1436, 0.4092], ["Si", 0.0468, 0.0464, 0.6836], ["La", 0.7777, 0.0905, 0.2858], ["O", 0.5504, 0.0708, 0.2656], ["O", 0.3232, 0.4336, 0.7735], ["O", 0.1543, 0.3424, 0.3386], ["La", 0.8794, 0.8306, 0.5064], ["O", 0.4399, 0.2566, 0.6102], ["O", 0.6237, 0.7771, 0.7302], ["La", 0.6671, 0.9811, 0.6819], ["La", 0.416, 0.4169, 0.3397], ["O", 0.6391, 0.8813, 0.2268], ["O", 0.7068, 0.2468, 0.6626], ["O", 0.5989, 0.1506, 0.8447], ["La", 0.1312, 0.0038, 0.2737], ["La", 0.0194, 0.2784, 0.7527], ["La", 0.9302, 0.5272, 0.2618], ["La", 0.3022, 0.8267, 0.5406], ["La", 0.6046, 0.2093, 0.5676], ["O", 0.929, 0.7383, 0.2779], ["La", 0.6849, 0.2984, 0.762], ["La", 0.4075, 0.8147, 0.2723], ["O", 0.5637, 0.9698, 0.5876], ["O", 0.3115, 0.8283, 0.3524], ["O", 0.608, 0.2011, 0.3578], ["La", 0.6234, 0.4606, 0.451], ["La", 0.9772, 0.9071, 0.8384], ["O", 0.4663, 0.9121, 0.7344], ["O", 0.0103, 0.9159, 0.7236], ["O", 0.1342, 0.9914, 0.366], ["O", 0.2139, 0.8484, 0.2406], ["H", 0.225, 0.3268, 0.2053], ["H", 0.2119, 0.8461, 0.2016], ["H", 0.4234, 0.5448, 0.23], ["H", 0.6484, 0.8982, 0.1885], ["H", 0.4317, 0.3485, 0.9224], ["H", 0.1299, 0.1255, 0.922], ["H", 0.2664, 0.9434, 0.8468], ["H", 0.5814, 0.1853, 0.8778]]}, "structure_after_r2scan": {"lattice_angstrom": [[10.97, 0.0, 0.0], [-5.485, 9.5, 0.0], [0.0, 0.0, 24.696]], "sites_fractional": [["W", 0.228, 0.7213, 0.0578], ["S", 0.8955, 0.3893, 0.9933], ["S", 0.8944, 0.3893, 0.121], ["W", 0.3961, 0.0551, 0.0593], ["S", 0.0625, 0.7227, 0.9938], ["S", 0.0606, 0.7203, 0.1213], ["W", 0.2281, 0.2205, 0.0583], ["S", 0.8961, 0.8872, 0.9935], ["S", 0.894, 0.8881, 0.1209], ["W", 0.394, 0.5548, 0.0578], ["S", 0.0634, 0.2233, 0.9944], ["S", 0.0593, 0.2203, 0.1205], ["W", 0.5625, 0.8876, 0.0568], ["S", 0.2278, 0.5553, 0.994], ["S", 0.2276, 0.5547, 0.1216], ["W", 0.5615, 0.3878, 0.0582], ["S", 0.2312, 0.0551, 0.9954], ["S", 0.2277, 0.0546, 0.1226], ["W", 0.728, 0.7211, 0.057], ["S", 0.3934, 0.3878, 0.9956], ["S", 0.3953, 0.3886, 0.1217], ["W", 0.8951, 0.0543, 0.0564], ["S", 0.5607, 0.72, 0.9932], ["S", 0.5613, 0.7198, 0.1203], ["W", 0.7284, 0.2231, 0.0568], ["S", 0.3947, 0.889, 0.9944], ["S", 0.3972, 0.8864, 0.1212], ["W", 0.8949, 0.5554, 0.057], ["S", 0.5597, 0.2206, 0.9943], ["S", 0.5637, 0.2228, 0.122], ["W", 0.0623, 0.8885, 0.058], ["S", 0.7269, 0.5537, 0.9936], ["S", 0.7288, 0.5555, 0.1212], ["W", 0.0611, 0.3889, 0.0576], ["S", 0.7283, 0.0554, 0.9929], ["S", 0.7304, 0.0579, 0.119], ["O", 0.8723, 0.6291, 0.4626], ["La", 0.9217, 0.7326, 0.3801], ["O", 0.3981, 0.2703, 0.4099], ["O", 0.3864, 0.5674, 0.4079], ["O", 0.6458, 0.4905, 0.6601], ["La", 0.5676, 0.5371, 0.5838], ["La", 0.6019, 0.9192, 0.8249], ["O", 0.1732, 0.5529, 0.2767], ["O", 0.9138, 0.9895, 0.2875], ["Si", 0.0593, 0.8376, 0.6133], ["La", 0.354, 0.0354, 0.4056], ["O", 0.4101, 0.38, 0.5171], ["O", 0.9143, 0.66, 0.8095], ["O", 0.5586, 0.0052, 0.431], ["Si", 0.5467, 0.1985, 0.2913], ["O", 0.3762, 0.0483, 0.5088], ["O", 0.7026, 0.4354, 0.5487], ["O", 0.4522, 0.3344, 0.8802], ["O", 0.6367, 0.6514, 0.4941], ["La", 0.252, 0.1505, 0.5474], ["O", 0.9598, 0.309, 0.2558], ["O", 0.4234, 0.6933, 0.8308], ["La", 0.598, 0.8021, 0.4222], ["O", 0.6614, 0.7945, 0.6024], ["O", 0.1617, 0.1715, 0.7116], ["O", 0.1734, 0.5584, 0.5793], ["O", 0.7411, 0.1007, 0.7617], ["O", 0.6108, 0.8564, 0.3287], ["La", 0.259, 0.1955, 0.8198], ["O", 0.0154, 0.1117, 0.8114], ["La", 0.9353, 0.4606, 0.4886], ["O", 0.9012, 0.0595, 0.6759], ["Si", 0.9729, 0.5672, 0.7787], ["O", 0.1621, 0.317, 0.5842], ["La", 0.9227, 0.1416, 0.5755], ["O", 0.3436, 0.5149, 0.6501], ["O", 0.9392, 0.4164, 0.804], ["La", 0.7117, 0.7464, 0.2794], ["O", 0.0309, 0.0833, 0.5039], ["O", 0.9051, 0.708, 0.6255], ["O", 0.8691, 0.5104, 0.7244], ["O", 0.8476, 0.885, 0.4227], ["La", 0.8625, 0.4551, 0.635], ["O", 0.0892, 0.8568, 0.5483], ["O", 0.7138, 0.2834, 0.4496], ["O", 0.1794, 0.6603, 0.4705], ["O", 0.8553, 0.2961, 0.5619], ["O", 0.0673, 0.9913, 0.6281], ["La", 0.7662, 0.6682, 0.7198], ["La", 0.1822, 0.5816, 0.3809], ["La", 0.3325, 0.6264, 0.745], ["O", 0.4613, 0.5911, 0.2653], ["La", 0.5363, 0.564, 0.838], ["O", 0.0735, 0.3642, 0.4521], ["La", 0.2571, 0.9181, 0.7321], ["Si", 0.6782, 0.1557, 0.4078], ["O", 0.137, 0.6663, 0.76], ["O", 0.9563, 0.5387, 0.3562], ["Si", 0.1864, 0.4513, 0.6228], ["O", 0.2021, 0.9437, 0.8253], ["O", 0.4613, 0.7443, 0.5227], ["O", 0.4079, 0.1628, 0.7517], ["O", 0.718, 0.7982, 0.8563], ["Si", 0.1217, 0.3847, 0.2755], ["La", 0.4123, 0.3398, 0.6967], ["O", 0.3913, 0.1822, 0.2983], ["O", 0.5992, 0.465, 0.7702], ["O", 0.6582, 0.5995, 0.3611], ["O", 0.2213, 0.3463, 0.2348], ["O", 0.6722, 0.3489, 0.2699], ["O", 0.1093, 0.0649, 0.9039], ["Si", 0.5982, 0.8572, 0.5573], ["O", 0.192, 0.8338, 0.6394], ["O", 0.065, 0.4047, 0.6691], ["O", 0.73, 0.9574, 0.5183], ["O", 0.8123, 0.1475, 0.3844], ["La", 0.2854, 0.4941, 0.4974], ["La", 0.014, 0.1315, 0.4117], ["Si", 0.0295, 0.0296, 0.6894], ["La", 0.7709, 0.0882, 0.288], ["O", 0.5429, 0.0661, 0.26], ["O", 0.3134, 0.4148, 0.7801], ["O", 0.1531, 0.3376, 0.3341], ["La", 0.8652, 0.8186, 0.5114], ["O", 0.4202, 0.2311, 0.6137], ["O", 0.6073, 0.7537, 0.7369], ["La", 0.6427, 0.9556, 0.6845], ["La", 0.4132, 0.4118, 0.3405], ["O", 0.6412, 0.8857, 0.2234], ["O", 0.6922, 0.2267, 0.6649], ["O", 0.5793, 0.1214, 0.8487], ["La", 0.1239, 0.988, 0.2794], ["La", 0.9857, 0.2537, 0.7544], ["La", 0.9158, 0.5165, 0.2686], ["La", 0.2841, 0.809, 0.5443], ["La", 0.5875, 0.1902, 0.5692], ["O", 0.9279, 0.735, 0.2808], ["La", 0.66, 0.2733, 0.7645], ["La", 0.4019, 0.8094, 0.2736], ["O", 0.5425, 0.9504, 0.591], ["O", 0.3007, 0.8212, 0.3521], ["O", 0.5957, 0.1796, 0.3548], ["La", 0.6097, 0.4476, 0.4552], ["La", 0.9486, 0.8815, 0.8397], ["O", 0.4419, 0.8828, 0.738], ["O", 0.9963, 0.8984, 0.729], ["O", 0.1233, 0.981, 0.3712], ["O", 0.2272, 0.8656, 0.2321], ["H", 0.1846, 0.3195, 0.1983], ["H", 0.2775, 0.9193, 0.2003], ["H", 0.3925, 0.5241, 0.2404], ["H", 0.6513, 0.9217, 0.1873], ["H", 0.436, 0.3004, 0.9167], ["H", 0.0595, 0.117, 0.9058], ["H", 0.2452, 0.9169, 0.8533], ["H", 0.544, 0.1621, 0.8745]]}, "definitions": "The barrier for holes is the channel's valence edge less the insulator's, and that for electrons is the insulator's conduction edge less the channel's. By our own rule, the glass's valence edge passes over one filled level for every 20 anions, which in oxides usually puts it 0.2 to 0.7 eV under the highest, and with nitrogen can put it further. Its conduction edge passes over up to as many empty levels that are spread over fewer than ten atoms.", "run_times": ["r²SCAN and HSE06 on the channel in our DFT code, 2 runs (3 to 12 atoms): 22 to 28 s each on 16 vCPUs (AMD EPYC, Intel Xeon).", "melt, quench and vibrations of the glass with PET-MAD, 6 runs (91 atoms): 763 to 1,144 s each on 4 vCPUs (Intel Xeon).", "r²SCAN relaxation of the glass in our DFT code, 6 runs (91 atoms): 180 to 575 s each on 16 vCPUs (AMD EPYC, Intel Xeon).", "levels of the glass in our DFT code, once with HSE06 and twice with dielectric-dependent PBE0, 6 runs (91 atoms): 192 to 446 s each on 16 vCPUs (AMD EPYC, Intel Xeon).", "melt and quench of the film with PET-MAD, 16 runs (116 atoms): 871 to 2,004 s each on 4 vCPUs (AMD EPYC, Intel Xeon).", "relaxation of the sheet on the film with PET-MAD and D3, 16 runs (152 atoms): 375 to 626 s each on 4 vCPUs (AMD EPYC).", "r²SCAN+rVV10 relaxation of the stack in our DFT code, 16 runs (152 atoms): 110 to 312 s each on 16 vCPUs (AMD EPYC, Intel Xeon)."]}